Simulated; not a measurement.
{"formula": "Rb3W2Cl9", "space_group": "P6_3/mmc", "property": "lattice thermal conductivity", "of": {"temperature_K": 300}, "method": {"name": "the phonons' Boltzmann equation with three-phonon, four-phonon and isotope scattering but none by spins, and wave-like tunnelling between branches, on forces from r²SCAN+U+rVV10", "program": "The DFT code, phono3py 4.13 and FourPhonon 1.3, with our own scripts for the force constants", "known_error": "In our test of r²SCAN near 300 K on 7 crystals with such strongly damped phonons, it was typically a factor of 1.4 from the measured value, and mostly too low. None of those was a metal or a magnet, or held hydrogen."}, "notes": ["The crystal is taken as perfectly ordered, and any mixing of its elements on one kind of site, as in a solid solution, would usually lower the conductivity, and greatly if their masses differ widely.", "The conductivity is a mean over directions, for the perfect lattice as it is at 0 K, whether or not that survives to this temperature.", "The force constants were fitted to the forces in 22 randomly displaced supercells, with Born charges found by perturbation theory with PBEsol+U, on the crystal as relaxed in that, with a U of 6.2 eV on W.", "The strongest bonds set the cubic forces' share, which says little of a loosely held atom.", "The carriers' medians are weighted by the heat that each mode carries, and that of the free path needn't be the product of the other two. These medians follow whichever modes still carry the heat, so more scattering can raise them.", "Branches are counted from the lowest at each wavevector.", "The phonons' mesh has 243 wavevectors, and a listed mode's share of the heat is that of all its equivalent wavevectors together. The modes nearest Γ also stand for the longer waves that the mesh misses, so their shares, and those of the lowest frequencies, depend on the mesh. The four-phonon rates are sampled at random, so the lifetime and share of a mode that is scattered mostly that way can be far off.", "Tunnelling between branches is in the conductivity, and is left out of the shares of the heat and of the medians.", "An element's sites are numbered in the order in which the structure lists them.", "The heat capacity and the diffusivity too are the vibrations' alone.", "Wavevectors q are in the reciprocal axes of the conventional cell.", "The values leave out spin–orbit coupling.", "The remaining notes are on the crystal's structure and ground state.", "The magnetic orders were compared without spin–orbit coupling, which is strong on W, and can change which is lowest.", "r²SCAN+U+rVV10 can choose the wrong magnetic order, or give one to a crystal that really has none."], "caution": "Some of these results are doubtful; see the notes after them.", "structure": {"cell": {"a": 7.056, "c": 17.546}, "sites": [["Rb", "2b", 0, 0, 0.25], ["Rb", "4f", "1/3", "2/3", 0.0697], ["W", "4f", "1/3", "2/3", 0.6651], ["Cl", "6h", 0.4993, 0.9986, 0.25], ["Cl", "12k", 0.1698, 0.3396, 0.5888]], "relaxed_in": "r²SCAN+U+rVV10 (U = 3 eV on W)", "starting_structure": "a calculated one from the Materials Cloud three-dimensional crystals database, as copied in the data set Massive Atomic Diversity"}, "values": {"conductivity_W_per_m_K": 0.42, "conductivity_by_axis_W_per_m_K": {"a": 0.41, "b": 0.41, "c": 0.45}, "isotopically_pure_conductivity_W_per_m_K": 0.43, "conductivity_in_100_nm_grains_W_per_m_K": 0.39, "conductivity_by_axis_within_one_100_nm_grain_W_per_m_K": {"a": 0.38, "b": 0.38, "c": 0.42}, "frequency_below_which_heat_is_carried_in_100_nm_grains_cm-1": {"50%": 27, "90%": 64}, "percent_of_heat_by_the_lowest_three_branches_in_100_nm_grains": 48, "lattice_thermal_diffusivity_mm2_per_s": 0.29, "isochoric_heat_capacity_MJ_per_m3_K": 1.45, "heat_carriers": {"median_free_path_nm": 6.9, "median_speed_km_per_s": 1.5, "median_lifetime_ps": 4.4, "percent_of_heat_capacity_that_carries_half_the_heat": 0.9}, "frequency_below_which_heat_is_carried_cm-1": {"50%": 24, "90%": 60}, "percent_of_heat_by_frequency_cm-1": {"0 to 20": 38, "20 to 40": 42, "40 to 60": 10, "60 to 80": 3, "80 to 100": 2, "100 to 120": 0, "120 to 140": 1, "over 140": 5}, "percent_of_heat_by_branch": {"1": 17, "2": 20, "3": 13, "4": 9, "5": 16, "6": 4, "7 to 84": 22}, "modes_that_carry_the_most_heat": [{"branch": 3, "at": "q = (1/9, 0, 0)", "equivalent_wavevectors": 6, "frequency_cm-1": 18, "speed_km_per_s": 2.9, "lifetime_ps": 12, "percent_of_heat": 7.8}, {"branch": 5, "at": "q = (1/9, 0, 1/3)", "equivalent_wavevectors": 12, "frequency_cm-1": 22, "speed_km_per_s": 2.4, "lifetime_ps": 6.6, "percent_of_heat": 5.7}, {"branch": 2, "at": "q = (1/9, 0, 1/3)", "equivalent_wavevectors": 12, "frequency_cm-1": 15, "speed_km_per_s": 1.6, "lifetime_ps": 11, "percent_of_heat": 4.7}, {"branch": 2, "at": "q = (1/9, 0, 0)", "equivalent_wavevectors": 6, "frequency_cm-1": 10, "speed_km_per_s": 1.6, "lifetime_ps": 19, "percent_of_heat": 4.0}, {"branch": 1, "at": "q = (1/9, 0, 1/3)", "equivalent_wavevectors": 12, "frequency_cm-1": 13, "speed_km_per_s": 1.5, "lifetime_ps": 11, "percent_of_heat": 3.7}, {"branch": 5, "at": "q = (0, 0, 1/3)", "equivalent_wavevectors": 2, "frequency_cm-1": 17, "speed_km_per_s": 2.6, "lifetime_ps": 14, "percent_of_heat": 3.1}, {"branch": 1, "at": "q = (1/9, 1/9, 1/3)", "equivalent_wavevectors": 12, "frequency_cm-1": 18, "speed_km_per_s": 1.6, "lifetime_ps": 7.7, "percent_of_heat": 2.5}, {"branch": 5, "at": "q = (1/9, 1/9, 1/3)", "equivalent_wavevectors": 12, "frequency_cm-1": 31, "speed_km_per_s": 2.3, "lifetime_ps": 3.7, "percent_of_heat": 2.3}], "heat_capacity_weighted_anharmonic_linewidth_percent_of_frequency": 7.7, "that_linewidth_without_four_phonon_scattering_percent": 5.0, "cubic_forces_at_classical_thermal_displacements_percent_of_harmonic": 21, "four_phonon_percent_of_heat_carrying_phonons_scattering": 21, "tunnelling_percent_of_conductivity": 32}, "ground_state": {"method": "r²SCAN+U+rVV10", "program": "dft", "energy_above_hull_meV_per_atom": 0, "magnetic_order": "antiferromagnetic"}, "notes_on_the_results": {"notes": ["The forces are those of the antiferromagnetic state that was calculated, at 0 K. Its spins then have less symmetry than the crystal, so the fit averages the force constants over their domains, and misses the harmonic forces by 0.5%. Heat that the spins carry is left out, and so is their scattering of phonons. That scattering would lower the lattice's part, above all where the spins are disordered. In our test at 300 K, MnF₂, MnO and MnTe, and NiO and Fe₂O₃ with a U, came out at 0.7 to 1.4 times their measured conductivities, but Cr₂O₃ at 3.4 times.", "The conductivity would be 21% higher without four-phonon scattering, and 1% lower in the relaxation-time approximation.", "Our own correction for the longest sound waves, which phono3py's mesh samples poorly, gives 9% of the conductivity.", "The grains' walls are taken to scatter every phonon. The conductivity in grains includes 0.14 W/(m K) of tunnelling, which was calculated again with the walls' scattering added to the modes' widths. The values by axis within one grain include tunnelling.", "Tunnelling isn't calculated again for the mean values without four-phonon scattering and with one isotope of each element, but is held at 0.14 W/(m K).", "By the fitted force constants, the lowest optical mode at Γ is 23 cm⁻¹, moving the atoms mostly perpendicular to c, with 42% of its kinetic energy on Cl (37% on Cl2), 41% on Rb (41% on Rb2) and 17% on W; and the lowest mode of the waves that double the cell, at A, is 11 cm⁻¹, moving the atoms mostly perpendicular to c, with 36% of its kinetic energy on W, 35% on Cl (25% on Cl2 and 11% on Cl1) and 29% on Rb (21% on Rb2). Under 40 cm⁻¹ the fit can be off by tens of cm⁻¹, and can hide a weak instability. A mode can be low because its atoms are heavy, so these shares needn't show which atom is held most loosely.", "At 300 K its phonons are strongly damped. Heat then also shifts their frequencies, which is left out, and can change the value by a third or more.", "A separate calculation of its harmonic spectrum, by frozen waves, found no imaginary mode at its own wavevectors.", "The remaining notes are on the crystal's structure and ground state.", "The crystal's relaxation began in space group P6_3/m with 28 atoms in the primitive cell, and ended within 0.03 Å of the higher symmetry of space group P6_3/mmc.", "The lowest calculated mixture of competing phases rests on the fitted energy of W, with which that metal's compounds are usually off by 0.1 eV for each of its atoms, and seldom by over 0.3. Alloys and other metal-rich compounds of W are left out in r²SCAN+U+rVV10, and one of them might lower the mixture.", "A U works against bonds between atoms of Mo or W, and favours moments in their place. In this crystal, atoms of Mo or W have moments, and their polyhedra share edges or faces. Not all such neighbours really bond. But if these do, their moments, their couplings and the gap may be false, and a form with shorter bonds may be more stable.", "The ground state's band edges weren't searched for again with spin–orbit coupling, so its gap with that may be too wide.", "The gap in r²SCAN+U+rVV10 may be too narrow, but a U on Mo or W can also open a gap in a crystal that is really a metal."]}, "run_times": {"this_property": ["Drawing of randomly displaced supercells: 4 s on 4 vCPUs (AMD EPYC).", "r²SCAN+U+rVV10 single point, 26 runs (spin-polarised): from 45 s (168 atoms, 1 k-point) to 4.8 min (280 atoms, 2 k-points) on 16 vCPUs (AMD EPYC), summing to 51 min.", "PBEsol+U single point (56 atoms, 8 k-points, spin-polarised): 19 s on 16 vCPUs (AMD EPYC).", "PBEsol+U relaxation, 2 runs (56 atoms, spin-polarised): 38 s (24 k-points, 2 steps) and 46 s (8 k-points, 7 steps) on 16 vCPUs (AMD EPYC).", "PBEsol+U single point with band energies, 2 runs (56 atoms, 24 k-points, spin-polarised): 97 s (bands at 33 k-points) and 1.8 min (bands at 37 k-points) on 16 vCPUs (AMD EPYC).", "PBEsol+U DFPT permittivity and Born charges with their ground state (56 atoms, 6 k-points, further k-points of its own for the field's response, spin-polarised): 2.5 min on 16 vCPUs (AMD EPYC).", "phono3py and FourPhonon, phonon Boltzmann transport with three-phonon scattering and randomly sampled four-phonon processes, after a fit of force constants to given forces (28 atoms, 243 three-phonon q-points): 3.4 min on 16 vCPUs (AMD EPYC).", "Together these used 16 vCPU-hours."]}}